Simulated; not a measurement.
{"formula": "ZrCrSi", "space_group": "Pnma", "property": "surface energy and work function", "of": {"face": "(1 0 0)", "termination": "Zr, with Cr at 0.66 Å beneath it as cut"}, "method": {"name": "r²SCAN on a slab", "program": "dft", "known_error": "In our r²SCAN tests on four faces of Fe and Ni, work functions were 0.25 to 1.0 eV too low, and Fe's mean surface energy matched measurement; other magnets' are untested."}, "notes": ["The slab was started in the crystal's magnetic order, and no other was tried at the face.", "The surface stress is rough: in our test on one face of a metal, it went from 0.8 to 1.9 N/m with the mesh and the thickness.", "The moments are sizes, for each element's outermost atoms, however deep those lie. Each is within a sphere whose radius is about 0.4 of its atom's shortest bond, so a change in that bond at the face changes the value by that alone.", "The cut breaks 20.4 Zr–Cr (3.04 to 3.25 Å), 13.6 Zr–Si (2.73 Å), 13.6 Zr–Zr (3.31 to 3.59 Å), 6.8 Cr–Cr (2.72 Å) and 6.8 Cr–Si (2.55 Å) bonds per nm², for the two new faces together.", "The slab is bare and stoichiometric. A learned potential (PET-OMat) chose its cut and starting positions, from which r²SCAN relaxed it. A reconstruction may have been missed, and no other thickness was tried.", "The remaining notes are on the crystal's structure and ground state.", "A real form can lie above another if it is made at high pressure or temperature. DFT can also misrank two forms, as r²SCAN puts rutile above anatase, and hcp Co above bcc.", "r²SCAN puts the magnetic metals Cr, Fe and Co too low in energy beside many of their compounds, so one that has been made can seem unstable, most of all where that element is among its competing phases.", "r²SCAN can give a metal moments that are too large, or that the real one lacks, and can choose the wrong order.", "r²SCAN's large moments on Cr made several metals' volumes over 5% too large in our tests."], "caution": "The crystal's structure or ground state is in some doubt; see the notes after the results.", "values": {"surface_energy_J_per_m2": 2.46, "work_function_eV": 3.07, "tensile_surface_stress_averaged_over_directions_N_per_m": 0.1, "outer_atoms_move_out_from_slab_middle_A": {"Zr": -0.27}, "moment_within_spheres_of_topmost_atoms_μB": {"Cr": 3.38}, "their_moment_within_spheres_in_the_crystal_μB": {"Cr": 2.72}}, "structure": {"cell": {"a": 6.721, "b": 3.7, "c": 7.93}, "sites": [["Zr", "4c", 0.0324, 0.25, 0.1709], ["Cr", "4c", 0.1309, 0.25, 0.5586], ["Si", "4c", 0.2631, 0.25, 0.8643]], "relaxed_in": "r²SCAN", "starting_structure": "a calculated one from the Materials Project", "slab": {"atoms": 24, "thickness_A": 13.4, "surface_cell": {"a": 3.7, "b": 7.93, "gamma": 90.0}}}, "ground_state": {"method": "r²SCAN", "program": "dft", "energy_above_hull_meV_per_atom": 25, "magnetic_order": "antiferromagnetic"}, "notes_on_the_results": {"notes": ["The remaining notes are on the crystal's structure and ground state.", "The crystal lies 25 meV per atom above another structure of this formula, one built by analogy with a form of ZrVSi, in space group P4/nmm."]}, "run_times": {"this_property": ["The learned potential PET-OMat, first guess at the structure, which DFT may not use (12 atoms): 11 s on 4 vCPUs (AMD EPYC).", "The learned potential PET-OMat, screening and relaxations of candidate slabs, 4 runs (at most 96 atoms): from 33 s (1 face) to 2.5 min (13 faces) on 16 vCPUs, summing to 4.3 min.", "r²SCAN relaxation in a fixed cell, 3 runs (24 atoms, spin-polarised, cell with vacuum): from 1.9 min (50 k-points, 5 steps) to 2.5 min (40 k-points, 6 steps) on 16 vCPUs (Intel Xeon), summing to 6.4 min.", "r²SCAN single point, 6 runs (spin-polarised): from 65 s (12 atoms, 1,050 k-points) to 3.0 min (24 atoms, 105 k-points, cell with vacuum) on 16 vCPUs (Intel Xeon), summing to 11 min.", "Together these used 5.9 vCPU-hours.", "These runs were for 3 cuts of its faces together."]}}